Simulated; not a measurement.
{"step": "MoCl4* → MoCl3* + Cl*", "covered_by": "N(CH3)2*, 5 in the cell, or 4.0 a nm²", "face": "tetragonal MoSi₂(112)", "about": "Part of a network of reactions for the thermal atomic layer deposition of MoSi2 on itself. The slab was cut from the crystal at rev-vdW-DF2's lattice (a = 3.215, c = 7.867 Å), and is 8.3 Å thick, with its lowest 57% of atoms held and Si outermost. In rev-vdW-DF2 it had the lowest surface energy of 19 endings of 9 low-index faces that aren't polar, each in its smallest cell, at chemical potentials midway between those of the film's equilibria with its two neighbouring solids. In rev-vdW-DF2's tests of this slab with Cl, CO and an adatom, a finer k-mesh than the energies' moved an energy of adsorption by up to 0.02 eV (1.8%), a wider cell (where the site was the same) by 0.03 eV (2.3%), and more held layers by 0.09 eV (7.4%), where the percentages are of those energies' mean size. Its outer atoms shift off their symmetric places, in patterns that lie within 0.02 eV a cell of one another. The film is taken to be this form of the crystal, though it may grow in another, or be amorphous.", "method": "Plane-wave PAW DFT in our DFT code. rev-vdW-DF2 made the structures and vibrations, from starts that learned potentials proposed, and r²SCAN+rVV10, optB88-vdW and RPBE are single points on those structures. optB88-vdW is close kin to rev-vdW-DF2, so their agreement shows little. RPBE has no dispersion, so it binds large fragments too weakly, to the slab and to each other. A star marks what is adsorbed. Energies are electronic, with no zero-point energy unless they say so. PET-MAD ran with D3 dispersion. The slab is Mo24Si60, with its lowest 48 atoms held, in a cell of 1.24 nm² by 25 Å, with a dipole correction. Its k-mesh is 2×2 shifted for structures and 3×3 for energies, which are extrapolated from a Gaussian smearing of 0.2 eV. Each energy had a search for lower electronic states. rev-vdW-DF2's also tested for a magnet, and the other methods have spin only where it found one. In a bond or a structure the slab's atoms are marked (s) and the layer's (l), and z is from the slab's highest atom under the layer alone. Atoms count as bonded within 1.22 times the sum of their covalent radii plus 0.1 Å, and hollows of different stacking aren't told apart. Wavenumbers are with the slab held still, so by the reduced mass the stretch of a bond to one of its atoms is too low, by up to about half where that atom is much the lighter. The layer is held still too, so the stretch of a heavy atom's bond to one of its light atoms can be several times too low. The layer's copies are spectators, and whatever the equation names is added to them. Every structure has that same count, which stay whole on the slab but are arranged anew, and its energy is taken against the layer alone, as its own search arranged it, which needn't be the lowest way. What is added can squeeze the spectators into the rest of a small cell, which can cost more than on a wide face at this coverage. Only a metal atom that is added, bare or in a complex, may bond to spectators, and not if one of its ligands is their like. Any other bond to one counts as another species, and so as another step. Whether such a layer would form, or last at a process's temperature, isn't tested here. Each reactant and product is at its lowest found, in a cell of its own with the whole layer. But MoCl4* was sought by landing the free molecule, so a lower form may lie behind a barrier. A path may pass through such a form, and the values still count from the given one.", "the_layer_alone_in_rev-vdW-DF2": {"copies_by_their_bonds": {"N to 1 Si": 5}}, "search": "The learned potential PET-MAD began 18 scans and 40 guesses with the bonds half made, tried tops in 64 further arrangements of the spectators, and refined the lowest. DFT tried 3 of its lowest paths, and a lower one may exist. Moves between sites, of the spectators too, are taken to be faster than the step.", "known_errors": ["Against 15 barriers of small molecules on Ru, Rh, Ir and NiAl, derived from measurements (three are those of functionals that match molecular beams, one of them RPBE), the mean absolute error was 0.41 eV (46% of the mean size) in rev-vdW-DF2, 0.50 (55%) in r²SCAN+rVV10, 0.35 (39%) in optB88-vdW and 0.16 (18%) in RPBE. On average rev-vdW-DF2 put the 7 from the gas 0.56 eV (77%) too low, the 5 splittings on the surface 0.29 eV (31%) too low and the 3 recombinations 0.28 eV (22%) too high. In rev-vdW-DF2, 29 differences between them of over 0.2 eV (0.87 on average) were 58% off, and 86% had the right sign. So rev-vdW-DF2 missed our pass mark (0.2 eV and 25%, with differences under 50% off and 85% right in sign). RPBE met it. Trends between faces are barely tested. No measured case had a halogen, a precursor or a large ligand, or was on Mo or a silicide.", "In all 26 whole reactions that were checked against tabulated enthalpies (of metal halides, carbonyls and RuO₄), all four methods put the way from the gaseous precursor to the film too far uphill, by a mean 1.6 to 1.9 eV a molecule (47% to 57% of the mean size). Their spread doesn't show this error, and how it's shared among the steps is unknown.", "That check is of clean faces. Among spectators only two values were checked, water's binding among O on Ru and CO's barrier to burning among O on Rh (with 0.44 of a layer, against the measured 0.5), and the mean absolute error was 0.18 eV (20% of the mean size) in rev-vdW-DF2, 0.33 (37%) in r²SCAN+rVV10, 0.18 (21%) in optB88-vdW and 0.27 (30%) in RPBE. These are too few for a pass.", "A lower arrangement may exist. A fragment that is no step's reactant has seldom had such a start.", "Of 161 random states and tops on covered faces, a search twice as long from another seed found one lower by over 0.1 eV for 29 (18%), by 1.12 eV at most, and only a higher one for 25. It found one for 1 of the 2 that had none.", "In 14 random cases with no spin in the narrower cells, VASP's r²SCAN+rVV10 gave the saddles' heights over their two ends within 0.008 eV of this program's on average (1.0% of their mean size), and 0.04 eV at worst."], "outcome": "On the lowest proposed path DFT found no saddle, and its start relaxed straight to the products. The top is no stationary point: DFT relaxed it with its reacting coordinates held where PET-MAD's path was highest, and with springs on any other bond within the adsorbate that was about to part.", "entrance": {"about": "A rough estimate of what it costs to get through the layer. PET-MAD pressed the molecule through the layer onto the slab and lifted it off in several ways, and DFT relaxed only the highest point of the lowest one or two, with the height of its centre held and springs that keep its bonds from stretching far, which can raise it. A point whose layer then moved by over 0.8 Å is passed over, so the easiest way in may be lower. It lay 2.2 Å from the slab. That is no saddle, it includes any rearranging of the layer, and the factor has no entropy. In rev-vdW-DF2 it takes 1.6 eV/Å to hold it there, so it's on a steep slope, and the top lies elsewhere. The layer moved by up to 0.5 Å in that relaxation, so a point further in may lie higher.", "above_the_free_molecule_eV": {"rev-vdW-DF2": 0.23, "r²SCAN+rVV10": -0.23, "optB88-vdW": 0.11, "RPBE": 2.31, "range": "2.54 eV, 353% of their mean size (0.46 eV without RPBE)", "signs": "differ"}, "°C": [200, 300, 400], "log10_Boltzmann_factor": {"rev-vdW-DF2": [-2.4, -2.0, -1.7], "r²SCAN+rVV10": [0.0, 0.0, 0.0], "optB88-vdW": [-1.2, -1.0, -0.8], "RPBE": [-24.6, -20.3, -17.3], "range": [24.6, 20.3, 17.3], "range_without_RPBE": [2.4, 2.0, 1.7]}}, "in_rev-vdW-DF2": {"apart": {"MoCl4*": "Mo to 1 Mo and 4 Si; Cl to 1 Si (×2)", "Cl*": "Cl to 1 Si"}, "along_the_path": {"top": {"eV_against_the_top_on_the_structures_mesh": 0.0, "parting_Mo1–Cl5_Å": 2.77, "bonded": "Mo to 1 Mo and 4 Si; Cl to 1 Si (×2)"}, "after": {"eV_against_the_top_on_the_structures_mesh": -0.41, "parting_Mo1–Cl5_Å": 3.69, "bonded": "Mo to 1 Mo and 3 Si; Cl to 1 Si (×2)"}}, "at_the_top": {"bonds_to_the_slab_Å": {"Mo1–Si(s)": [2.36, 2.67, 3.08, 3.14], "Mo1–Mo(s)": [2.55], "Cl2–Si(s)": [2.17], "Cl5–Si(s)": [2.27]}, "own_bonds_Å": {"Mo1–Cl2": 2.84, "Mo1–Cl3": 2.38, "Mo1–Cl4": 2.33, "Mo1–Cl5": 2.77}, "bader_charge_e": -1.49, "bader_charges_e": {"Mo1": 0.92, "Cl2": -0.7, "Cl3": -0.56, "Cl4": -0.52, "Cl5": -0.63}, "work_function_eV": {"the_layer_alone": 3.76, "with_it": 4.29}, "wavenumbers_cm-1": "65 73 92 99 107 128 149 170 178 195 204 226 275 297 353", "to_the_nearest_spectators_Å": ["Cl2–H(l) 2.30", "Cl3–H(l) 2.47", "Cl5–H(l) 2.57"], "structure_Å": "Mo1 0.00 0.00 1.10; Cl2 -1.33 -2.34 2.00; Cl3 1.36 -0.84 2.87; Cl4 -1.90 0.81 2.18; Cl5 0.83 2.41 2.18; Mo(s) -0.30 -0.69 -1.34; Si(s) -1.16 1.69 -0.60; Si(s) 2.09 -1.52 -0.57; Si(s) -1.66 -2.36 -0.14; Si(s) 1.45 1.60 0.15; H(l) -2.43 -4.34 1.74; H(l) 2.91 1.09 2.80; H(l) 0.85 4.93 1.69"}}, "notes": ["Where a top lies below the reactants or the products, the barrier is only the rise to the higher of those.", "In RPBE the reactant lies above the free molecule at this structure, so barriers and rates from that state mean little there."], "doubts": ["Some of these results are doubtful; see the notes after them."], "notes_on_the_results": {"doubts": ["MoCl4*, with the layer, moves an atom of the slab by about 1.15 Å, so it doesn't simply lie on the face as that was cut.", "In rev-vdW-DF2 2 of 5 starts of MoCl4* didn't stay as they were. The lowest of those became MoCl3* + Cl*, 0.57 eV below the given state, which may be short-lived.", "On PET-MAD 25 of 112 starts of MoCl4* on the clean face broke up, so it may split as it lands. Its state is only the lowest that stayed whole.", "The top, with the layer, moves an atom of the slab by about 1.16 Å, so it doesn't simply lie on the face as that was cut.", "Another path has a saddle in rev-vdW-DF2, at +0.25 eV from this top."]}, "run_times": ["a search for a fragment's layers with the learned potential PET-MAD (165 atoms): 3,953 s on 16 vCPUs (AMD EPYC).", "anneals by molecular dynamics, and relaxations with a learned potential, and not DFT (129 atoms): 100 s on one shared H100.", "relaxations with a learned potential, and not DFT (129 atoms): 2 s on one shared H100.", "rev-vdW-DF2 relaxation of a slab in our DFT code, 5 runs (129 atoms): 142 to 220 s each on 16 vCPUs (AMD EPYC).", "rev-vdW-DF2 single point on a slab in our DFT code, with a search for lower electronic states, 3 runs (129 to 134 atoms): 66 to 700 s each on 16 vCPUs (AMD EPYC, Intel Xeon).", "a search for a fragment's poses with the learned potential PET-MAD (89 atoms): 1,670 s on 16 vCPUs (AMD EPYC).", "a search for a step's saddles with the learned potential PET-MAD, 2 runs (89 to 134 atoms): 1,118 to 3,622 s each on 16 vCPUs (AMD EPYC, Intel Xeon).", "a search for a fragment's poses among spectators with the learned potential PET-MAD (134 atoms): 1,526 s on 16 vCPUs (Intel Xeon).", "rev-vdW-DF2 search for a saddle and its ends in our DFT code, with the learned potential PET-MAD choosing the steps (134 atoms): 1,225 s on 16 vCPUs (AMD EPYC).", "r²SCAN+rVV10 single point on a slab in our DFT code, with a search for lower electronic states, 2 runs (129 to 134 atoms): 124 to 216 s each on 16 vCPUs (AMD EPYC).", "optB88-vdW single point on a slab in our DFT code, with a search for lower electronic states, 2 runs (129 to 134 atoms): 63 to 65 s each on 16 vCPUs (AMD EPYC).", "RPBE single point on a slab in our DFT code, with a search for lower electronic states, 2 runs (129 to 134 atoms): 36 to 55 s each on 16 vCPUs (AMD EPYC).", "rev-vdW-DF2 force constants of an adsorbate by finite differences in our DFT code (134 atoms): 811 s on 16 vCPUs (Intel Xeon)."]}